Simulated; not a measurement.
{"formula": "YAg3F7", "space_group": "Cm", "property": "plasma frequency and Fermi velocity", "method": {"name": "r²SCAN", "program": "The DFT code and BoltzTraP2 26.3.1", "known_error": "In our tests on 28 metals, its plasma frequencies missed the measured ones by 13% in the median and were mostly too high, most of all in the magnets Fe and FeSn, at 1.7 and 2.6 times the measured."}, "notes": ["BoltzTraP2 interpolated the bands from 918 irreducible k-points. The sums over the Fermi surface are at 300 K, without spin–orbit coupling. The plasma frequency is Drude's, unscreened. All electrons are taken to have one mean free path λ, which isn't calculated. Correlations that make electrons heavier are left out.", "These are the figures of the magnetic order that is given, and can change much with that order.", "The remaining notes are on the crystal's structure and ground state.", "Without a U, r²SCAN can turn an insulating oxide or halide with moments into a metal.", "r²SCAN can give a metal moments that are too large, or that the real one lacks, and can choose the wrong order."], "caution": "The crystal's structure or ground state is in some doubt; see the notes after the results.", "values": {"plasma_frequency_eV": 0.42, "rms_fermi_velocity_1e5_m_per_s": 0.54, "resistivity_times_mean_free_path_1e-16_ohm_m2": 164, "lowest_plasma_frequency_eV": 0.22, "highest_plasma_frequency_eV": 0.57, "resistivity_times_mean_free_path_along_best_axis_1e-16_ohm_m2": 102, "resistivity_times_mean_free_path_along_worst_axis_1e-16_ohm_m2": 410, "spin_polarisation_of_current_percent": -100}, "structure": {"cell": {"a": 8.05, "b": 7.636, "c": 6.444, "beta": 122.92}, "sites": [["Ag", "2a", 0, 0, 0], ["Ag", "4b", 0.0059, 0.2676, 0.4922], ["Y", "2a", 0.4503, 0, 0.9572], ["F", "2a", 0.1223, 0, 0.6839], ["F", "2a", 0.3344, 0, 0.213], ["F", "2a", 0.6806, 0, 0.8762], ["F", "4b", 0.1118, 0.2884, 0.2317], ["F", "4b", 0.3825, 0.2403, 0.7298]], "relaxed_in": "r²SCAN", "starting_structure": "a calculated one from the Alexandria database"}, "ground_state": {"method": "r²SCAN", "program": "dft", "energy_above_hull_meV_per_atom": 70, "magnetic_order": "ferromagnetic", "kind_of_order_is_decided_in_this_method": false}, "notes_on_the_results": {"notes": ["The plasma frequency is 0.57 eV along b, 0.40 at 3° from a and 0.22 at 3° from the normal to the ab plane, with a root mean square of 0.42.", "The resistivity times λ is 102 × 10⁻¹⁶ Ω m² along b, 166 at 2° from a and 410 at 2° from the normal to the ab plane, with a harmonic mean of 164.", "The mean plasma frequency is 0.00 eV for the majority spin and 0.42 eV for the minority spin, which add in squares. In these sums the two spins have 0.00 and 0.36 states per eV and atom. With one relaxation time, the current's spin polarisation is 100%, in favour of the minority spin.", "The remaining notes are on the crystal's structure and ground state.", "Started from a learned potential's guess instead, DFT relaxes the crystal into another form, with space group Cm and 15.08 Å³ per atom, which is 5 meV per atom lower, and which the energy above the hull doesn't count.", "The magnetic order is undecided, since the lowest states are too close to rank with confidence.", "The ground state's Fermi level lies about 0.2 eV below a gap of about 2.3 eV, with 1 hole between them for every 11 atoms."]}, "run_times": {"this_property": ["r²SCAN single point with band energies, 6 runs (11 atoms, 600 k-points, spin-polarised): from 49 s (bands at 125 k-points) to 72 s (bands at 361 k-points) on 16 vCPUs (AMD EPYC), summing to 6.3 min.", "BoltzTraP2, band interpolation and Boltzmann transport, 3 runs (11 atoms, 5 bands): from 3 s (361 irreducible k-points) to 7 s (918 irreducible k-points) on 4 vCPUs (Intel Xeon), summing to 14 s.", "Together these used 1.7 vCPU-hours."]}}